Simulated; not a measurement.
{"formula": "Ag2Hf(PO4)2", "space_group": "P-3", "property": "relaxed structure and formation energy", "method": {"name": "r²SCAN", "program": "dft", "known_error": "On oxides and halides in our tests, it missed measured formation enthalpies by 0.07 eV per atom and volumes by 1% on average. Its competing phases and elements may have used any of our builds. Put on one zero, their energies agreed within 0.13 meV per atom in nine of ten, but about one magnetic run in fifty ended in another state."}, "notes": ["A learned potential took the relaxation's first steps, and DFT finished it. No distortion of lower symmetry was looked for, except any that an order of spins or orbitals brings, so the crystal may be unstable against one.", "The values with spin–orbit coupling rest on a further run, with no atom moved. All the others leave it out.", "The hull is built from a list of measured and predicted phases of these elements, in the same method. Most of those were relaxed by a learned potential and then loosely by DFT, which in a few left the potential's cell as it was.", "In our tests the cohesive energies of 22 transition metals missed by 0.4 eV per atom on average, and a compound carries its elements' errors in proportion.", "A label such as O1 counts that element's sites, in the structure's order.", "The formation energy is relative to fcc Ag, hcp Hf, black P (measured enthalpies usually start from red P or else from white P, which lies higher) and O₂ molecules.", "Our list of phases has no other structure of this formula, so none was compared.", "r²SCAN puts Cu's and Ag's filled d levels too high, so such a compound's gap is typically 0.8 to 1.5 eV too narrow, and can close."], "structure": {"cell": {"a": 5.025, "c": 8.416}, "sites": [["Ag", "2d", "1/3", "2/3", 0.3482], ["Hf", "1a", 0, 0, 0], ["P", "2d", "1/3", "2/3", 0.7901], ["O", "2d", "1/3", "2/3", 0.6119], ["O", "6g", 0.0652, 0.3614, 0.8556]], "relaxed_in": "r²SCAN", "before_relaxation": {"source": "a calculated one, made by putting other elements into a structure from the Materials Project or the Crystallography Open Database and relaxing it with the learned potential PET-OMat", "space_group": "P-3", "cell": {"a": 5.111, "c": 8.436}, "sites": [["Ag", "2d", "1/3", "2/3", 0.3471], ["Hf", "1a", 0, 0, 0], ["P", "2d", "1/3", "2/3", 0.7903], ["O", "2d", "1/3", "2/3", 0.611], ["O", "6g", 0.0734, 0.3601, 0.8562]]}}, "values": {"formation_energy_eV_per_atom": -2.253, "energy_above_hull_meV_per_atom": 51, "cohesive_energy_eV_per_atom": 5.45, "band_gap_eV": 3.39, "gap_is_direct": false, "least_direct_gap_eV": 3.48, "density_g_per_cm3": 5.27, "volume_Å3_per_atom": 14.16, "magnetic_order": "none", "formation_energy_with_spin_orbit_eV_per_atom": -2.251, "band_gap_with_spin_orbit_eV": 3.33, "least_direct_gap_with_spin_orbit_eV": 3.43, "dimensions_of_bonding": 3, "is_polar": false, "nearest_neighbours_Å": {"P–O": 1.5, "Hf–O": 2.07, "Ag–O": 2.22}, "neighbours": {"Ag": "7 O (1 at 2.22, 3 at 2.59 and 3 at 2.92 Å)", "Hf": "6 O at 2.07 Å [HfO₆ octahedron]", "P": "4 O (1 at 1.50 and 3 at 1.55 Å)", "O1": "1 P at 1.50 Å and 4 Ag (1 at 2.22 and 3 at 2.92 Å)", "O2": "1 P at 1.55 Å, 1 Hf at 2.07 Å (P–O–Hf 139°) and 1 Ag at 2.59 Å"}, "shortest_distances_of_other_pairs_Å": {"Ag–P": 3.13, "Ag–Ag": 3.87}, "lowest_mixture_of_other_formulas": [{"formula": "AgHf2(PO4)3", "space_group": "R-3c", "share_of_atoms": 0.692, "formation_energy_eV_per_atom": -2.781, "structure_is_by_analogy": true}, {"formula": "Ag3PO4", "space_group": "C2/c", "share_of_atoms": 0.308, "formation_energy_eV_per_atom": -1.234, "structure_is_by_analogy": true}], "energy_above_that_mixture_meV_per_atom": 51}, "notes_on_the_results": {"notes": ["Through its 7 O, Ag shares edges with 3 Ag and 3 P, and corners with 6 Ag, 3 Hf and 1 P. Through its 6 O, Hf shares corners with 6 Ag and 6 P. Through its 4 O, P shares edges with 3 Ag, and corners with 1 Ag and 3 Hf.", "The Ag₃PO₄ in the mixture lies 12 meV per atom below a measured form, which is in space group P-43n (COD 1007043).", "No moments survive from a start with parallel spins.", "The band gap is indirect, from M to Γ. The least direct gap lies at Γ."]}, "run_times": {"relaxation_and_ground_state": ["The learned potential PET-MAD, first guess at the structure, which DFT may not use (13 atoms): 12 s on 4 vCPUs (AMD EPYC).", "r²SCAN single point, 2 runs (13 atoms): 6 s (36 k-points) and 10 s (75 k-points, spin-polarised) on 4 vCPUs (AMD EPYC).", "r²SCAN relaxation (13 atoms, 75 k-points, 7 steps): 13 s on 4 vCPUs (AMD EPYC).", "r²SCAN relaxation (13 atoms, 243 k-points, 2 steps): 8 s on 16 vCPUs (AMD EPYC).", "r²SCAN single point with band energies, 2 runs (13 atoms, 75 k-points): 10 s (bands at 45 k-points) and 19 s (bands at 73 k-points) on 4 vCPUs (AMD EPYC).", "r²SCAN+SOC single point with band energies (13 atoms, 36 k-points, bands at 9 k-points): 11 s on 16 vCPUs (AMD EPYC).", "Together these used 9.7 vCPU-minutes."]}}